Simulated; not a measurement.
{"formula": "Ca2SiB2O7", "space_group": "P-42_1m", "property": "point defect", "of": {"defect": "Ca vacancy"}, "method": {"name": "HSE06 supercell at one k-point, with the atoms held where r²SCAN left them after a search in PBEsol, and corrected for its size", "program": "VASP 6.6.1, with our DFT code for the band gap and the permittivities, and pydefect 0.10.1 for the correction", "known_error": "This sort of defect wasn't checked systematically, but donors' levels deeper than 0.1 eV were 0.3 eV from measured ones on average, and anion vacancies' 0.5 eV; it binds localised holes less deeply than our study in r²SCAN, by up to 2 eV in the widest gaps."}, "notes": ["Charges from +4 to −2 were calculated, in a supercell of 96 atoms whose images lie 10.0 Å apart. There, at one mean-value k-point, away from Γ, VASP relaxed 50 defect structures with PBEsol, and then, with r²SCAN, the best at each charge that the defect held. A relaxation stops, often at its first step in the second functional, once it is predicted to gain under 4 meV more in the first or 8 meV in the second, and that gain is counted. One that runs out of steps may have up to 50 meV left. The size correction (after Kumagai and Oba) uses a static permittivity of 7.6 to 9.4 by axis.", "Only the nearest neighbours are listed, so longer bonds may be left out.", "The remaining notes are on the crystal's structure and ground state.", "The gap in r²SCAN is typically 20 to 30% too narrow, by our tests."], "caution": "Some of these results are doubtful; see the notes after them.", "values": {"host_band_gap_eV": 7.72, "stable_charges": null, "transition_levels": [{"charges": "+2/-1", "above_valence_band_eV": null, "below_conduction_band_eV": null}, {"charges": "-1/-2", "above_valence_band_eV": 2.06, "below_conduction_band_eV": 5.66}]}, "structure": {"cell": {"a": 7.103, "c": 4.806}, "sites": [["Ca", "4e", 0.1604, 0.6604, 0.4895], ["Si", "2a", 0, 0, 0], ["B", "4e", 0.3671, 0.8671, 0.0381], ["O", "2c", 0, 0.5, 0.8413], ["O", "4e", 0.3559, 0.8559, 0.7513], ["O", "8f", 0.0788, 0.1763, 0.813]], "relaxed_in": "r²SCAN", "starting_structure": "a measured one from the Crystallography Open Database"}, "ground_state": {"method": "r²SCAN", "program": "our DFT code", "energy_above_hull_meV_per_atom": 0, "magnetic_order": "none"}, "notes_on_the_results": {"notes": ["VASP then ran HSE06 on four of the defect's structures and on the perfect cell, with the atoms held. Those are the states that were stable in r²SCAN or might become so. The valence-band top is the perfect cell's highest level, moved by r²SCAN's step from its k-point to the true top, and the gap of 7.7 eV is HSE06's by our DFT code.", "A hybrid can put a charge's structures and spins in another order than r²SCAN does, and tends to favour bonds between anions. So any other one that r²SCAN had relaxed was to be repeated too, if by r²SCAN's differences of energy it would come within 0.2 eV of being stable in HSE06, within 0.5 eV at a charge that HSE06 hadn't yet run, or within 0.8 eV where it has more such bonds than r²SCAN's choice. That added two runs, at a charge of 0 and −1. For the charge of −1, another structure lies 0.03 eV below the first one that HSE06 ran, and takes its place. Two further states at a charge of +3 and 0 were left out, since r²SCAN holds their carriers only loosely. One of them is probably stable all the same.", "As the Fermi level rises through the gap, the defect's charge seems to go from +2 to −1, then −2. (+2/−1) isn't settled: at a charge of 0, a further hole may well be held like the one before it, but this method can't show by how much. Whatever that state's energy, the charges +1 and −1 cross 1.23 eV above the valence-band top and 6.49 eV below the conduction-band bottom, so the acceptor level is at least that deep. The charge of +2 may not be stable at all, since the state at a charge of 0 may lie lower. (−1/−2) lies 2.06 eV above the valence-band top and 5.66 eV below the conduction-band bottom.", "Counting from the valence-band top, the study from r²SCAN's energies, in the same gap, has (+2/−1) unsettled at 1.00 eV; (−1/−2) at 2.88 eV. That study's energy at a charge of −1 isn't plain r²SCAN's, whose self-interaction tends to spread a carrier. The trapped hole's energy is taken from its orbital, as calculated in the same structure without that carrier. Not all of that study's levels are settled.", "At a charge of −2, its 8 nearest O (at first 2.33 to 2.58 Å away) move about 0.1 Å outwards. At a charge of −1, with one unpaired electron and 91% of the atoms' spin on two O, its 8 nearest O (at first 2.33 to 2.58 Å away) move by up to 0.3 Å outwards. At a charge of +2, one O atom nearby moves 2.6 Å, into the empty site, and then has 2 O at 1.48 Å.", "At a charge of +2, HSE06 leaves a force of 1.0 eV/Å, net of any in the perfect cell, on an atom, so that state might gain up to some tenths of an eV by relaxing. With self-interaction taken out, the study in r²SCAN traps a hole 2.88 eV from the valence-band top, at a charge of −1. Methods can differ by half an eV or more on such a carrier, even on one structure.", "At a charge of +4 and 0 at least one starting structure didn't settle, or rearranged the whole cell, and is left out. At a charge of 0 or above, the vacancy's holes can bond the anions around it in many ways. So further starting structures brought those anions together, or moved one towards the empty site. The most promising new structures, if any, were also relaxed in r²SCAN, and count where it finds them clearly lower. A still lower one isn't ruled out.", "These further numbers aren't settled. By HSE06's own states, at +2, +1, −1 and −2, (+2/−1) lies 1.31 eV above the valence-band top.", "HSE06 often makes so wide a gap too narrow, by a few tenths of an eV or, in the widest, by over 2 eV, so levels may lie further from one edge or both than is given, and one just inside the true gap may be missed."]}, "run_times": {"this_property": ["Our DFT code, r²SCAN single point (24 atoms, 48 k-points): 16 s on 4 vCPUs (Intel Xeon).", "Our DFT code, HSE06 single point with band energies (24 atoms, 36 k-points, bands at 1 k-point): 24 s on 16 vCPUs (AMD EPYC).", "Our DFT code, r²SCAN single point with band energies (24 atoms, 108 k-points, bands at 4 k-points): 21 s on 4 vCPUs (Intel Xeon).", "Our DFT code, r²SCAN DFPT Γ-point phonons, permittivity and Born charges with their ground state (24 atoms, 48 k-points, further k-points of its own for the field's response): 52 s on 16 vCPUs (AMD EPYC).", "pydefect, finite-size charge corrections, 48 runs: 1 to 5 s each on 4 vCPUs, summing to 2.0 min.", "Its runs, timed or not, include those on the perfect crystal, and the semilocal search for the defect's structures."]}}